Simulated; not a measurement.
{"formula": "KCuRe2O8", "space_group": "P-3", "property": "electric field gradients and quadrupole couplings", "method": {"name": "r²SCAN", "program": "dft", "known_error": "In our tests on 74 crystals, 83 quadrupole couplings of various elements lay typically 10% from the measured ones, and within 25% four times in five, though small ones can be far off."}, "notes": ["The gradients are for atoms at rest. Vzz is the tensor's principal value of largest size. A coupling is the size of eQVzz/h, for the isotope's tabulated quadrupole moment Q (Stone, IAEA, INDC(NDS)-0833, 2021). A site's number counts its element's sites in the structure's order. The gradients are calculated with harder PAW data than usual, which can change the gradients at elements other than Re by about a tenth.", "Spin–orbit coupling is left out, which can move the gradients at and beside Re. In our tests it moved some heavy elements' by next to nothing, and Bi's in Bi₂Se₃ by over half.", "The remaining notes are on the crystal's structure and ground state.", "r²SCAN binds monovalent Cu in oxides too weakly against divalent Cu and the metal, by about 0.1 eV for each Cu atom in our test against measurement. So it makes Cu₂O unstable against CuO and Cu, though the real one is stable.", "r²SCAN puts Cu's and Ag's filled d levels too high, so such a compound's gap is typically 0.8 to 1.5 eV too narrow, and can close."], "values": {"sites": {"K": {"Vzz_1e21_V_per_m2": -2.13, "asymmetry": 0.0, "isotope": "39K", "quadrupole_coupling_size_MHz": 3.1, "highest_NQR_line_MHz": 1.55}, "Cu": {"Vzz_1e21_V_per_m2": -0.44, "asymmetry": 0.0, "isotope": "63Cu", "quadrupole_coupling_size_MHz": 2.35, "highest_NQR_line_MHz": 1.18}, "Re": {"Vzz_1e21_V_per_m2": 8.61, "asymmetry": 0.0, "Vzz_axis": "along c (towards a neighbouring O)", "isotope": "187Re", "quadrupole_coupling_size_MHz": 404, "highest_NQR_line_MHz": 121}, "O1": {"Vzz_1e21_V_per_m2": 2.31, "asymmetry": 0.0, "isotope": "17O", "quadrupole_coupling_size_MHz": 1.43, "highest_NQR_line_MHz": 0.429}, "O2": {"Vzz_1e21_V_per_m2": 3.96, "asymmetry": 0.16, "isotope": "17O", "quadrupole_coupling_size_MHz": 2.45, "highest_NQR_line_MHz": 0.731}}}, "structure": {"cell": {"a": 5.567, "c": 7.239}, "sites": [["K", "1a", 0, 0, 0], ["Cu", "1b", 0, 0, 0.5], ["Re", "2d", "1/3", "2/3", 0.2503], ["O", "2d", "1/3", "2/3", 0.0113], ["O", "6g", 0.0898, 0.3362, 0.3264]], "relaxed_in": "r²SCAN", "starting_structure": "a calculated one from the Alexandria database"}, "ground_state": {"method": "r²SCAN", "program": "dft", "energy_above_hull_meV_per_atom": 37, "magnetic_order": "none"}, "notes_on_the_results": {"notes": ["By Löwdin's projections, Re's d orbitals hold 4.64 electrons, and dxy + dx²−y² − (dxz + dyz)/2 − dz² is +0.05, with z along the axis of Vzz. These counts move charge from anions to cations, so they compare only between sites with like neighbours, and to about 0.03 electron. A positive imbalance makes Vzz more positive, but uneven p orbitals, which aren't counted, often outweigh it."]}, "run_times": {"this_property": ["r²SCAN single point with electric field gradients (12 atoms, 192 k-points, 800 eV cutoff): 15 s on 4 vCPUs (AMD EPYC).", "r²SCAN single point (12 atoms, 192 k-points): 8 s on 4 vCPUs (AMD EPYC).", "Together these used 92 vCPU-seconds."]}}